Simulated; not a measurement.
{"formula": "Li3Ge2Cl7", "space_group": "Cmc2_1", "property": "effective masses", "method": {"name": "r²SCAN without spin–orbit coupling or phonons, as the bare bands' conductivity masses, averaged over each edge's carriers at 300 K", "program": "The DFT code and BoltzTraP2 26.3.1", "known_error": "In our tests against HSE06 with spin–orbit coupling, r²SCAN's mean masses were 8% off for the electrons of 12 semiconductors and 13% off for the holes of nine, which were mostly too light."}, "notes": ["A carrier's mass is the harmonic mean over directions.", "The distance to the next band is the least at one k-point, among the states within 0.1 eV of the edge.", "A density-of-states mass gives the effective density of states at 300 K, and can lie under the conductivity mass where a band isn't parabolic.", "Coordinates of k are in the reciprocal axes of the conventional cell.", "The remaining notes are on the crystal's structure and ground state.", "The gap of a halide in r²SCAN is typically 25 to 35% too narrow, by our tests."], "structure": {"cell": {"a": 22.803, "b": 6.61, "c": 7.16}, "sites": [["Li", "4a", 0, 0.2109, 0], ["Li", "8b", 0.1957, 0.2985, 0.0395], ["Ge", "8b", 0.1059, 0.2443, 0.497], ["Cl", "4a", 0, 0.0888, 0.689], ["Cl", "8b", 0.0837, 0.4166, 0.1089], ["Cl", "8b", 0.1537, 0.1075, 0.7637], ["Cl", "8b", 0.2066, 0.3688, 0.4004]], "relaxed_in": "r²SCAN", "starting_structure": "a calculated one from the Alexandria database"}, "values": {"electron_mass_mₑ": 1.5, "electron_masses_by_direction_mₑ": {"along c": 1.4, "along a": 1.4, "along b": 1.9}, "electron_density_of_states_mass_mₑ": 3.4, "effective_density_of_conduction_states_at_300_K_per_cm3": 1.6e+20, "conduction_bottom_at": "near k = (1, 0.27, 0.2)", "distance_to_the_next_conduction_band_eV": 0.0, "hole_mass_mₑ": 1.7, "hole_masses_by_direction_mₑ": {"along c": 1.1, "along b": 2.1, "along a": 2.5}, "hole_density_of_states_mass_mₑ": 1.5, "effective_density_of_valence_states_at_300_K_per_cm3": 4.6e+19, "valence_top_at": "Γ", "distance_to_the_next_valence_band_eV": 0.09}, "ground_state": {"method": "r²SCAN", "program": "dft", "energy_above_hull_meV_per_atom": 58, "magnetic_order": "none"}, "run_times": {"this_property": ["r²SCAN single point with band energies, 6 runs (24 atoms, 20 k-points): from 20 s (bands at 27 k-points) to 2.1 min (bands at 320 k-points) on 16 vCPUs (Intel Xeon), summing to 7.3 min.", "r²SCAN single point with band energies (24 atoms, 20 k-points, bands at 1 k-point): 18 s on 4 vCPUs (Intel Xeon).", "BoltzTraP2, band interpolation and Boltzmann transport (24 atoms, 8 bands, 525 irreducible k-points): 8 s on 4 vCPUs (AMD EPYC).", "Together these used 2.0 vCPU-hours."]}}